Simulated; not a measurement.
{"formula": "GdCrBr6", "space_group": "C2", "property": "electric field gradients and quadrupole couplings", "method": {"name": "r²SCAN+U+rVV10 (U = 1 eV on Cr)", "program": "dft", "known_error": "In our tests on 74 crystals, none a known magnet or with a U, 83 quadrupole couplings lay typically 10% from the measured ones, but small ones can be far off, and in four salts with nearly degenerate d orbitals Fe's Mössbauer splittings were mostly 1.6 to 3 times too large."}, "notes": ["The gradients are for atoms at rest. Vzz is the tensor's principal value of largest size. A coupling is the size of eQVzz/h, for the isotope's tabulated quadrupole moment Q (Stone, IAEA, INDC(NDS)-0833, 2021). A site's number counts its element's sites in the structure's order.", "Spin–orbit coupling is left out, which can move the gradients at and beside Gd. In our tests it moved some heavy elements' by next to nothing, and Bi's in Bi₂Se₃ by over half.", "The gradient at Gd is less sure than the known error says: in our tests on three metals, Gd's was 0.4 to 1.6 times the measured one.", "The gradients are those of the magnetic state, whose order, uneven filling of the orbitals or slight distortion can give a site a gradient or an asymmetry that the structure's symmetry forbids. Where it makes a site's atoms differ, the largest is given. An NQR line leaves out the hyperfine field of that order, which would split it.", "The remaining notes are on the crystal's structure and ground state.", "In our tests on five chlorides and bromides, the gap in r²SCAN with a U was up to 1.5 eV too narrow.", "r²SCAN+U+rVV10 can choose the wrong magnetic order, or give one to a crystal that really has none."], "caution": "The crystal's structure or ground state is in some doubt; see the notes after the results.", "structure": {"cell": {"a": 6.755, "b": 11.694, "c": 6.614, "beta": 109.77}, "sites": [["Gd", "2a", 0, 0, 0], ["Cr", "2a", 0, 0.3324, 0], ["Br", "4c", 0.2246, 0.3304, 0.763], ["Br", "4c", 0.231, 0.1824, 0.2461], ["Br", "4c", 0.2285, 0.4842, 0.2428]], "relaxed_in": "r²SCAN+U+rVV10 (U = 1 eV on Cr)", "starting_structure": "a calculated one from the Open Quantum Materials Database"}, "values": {"sites": {"Gd": {"Vzz_1e21_V_per_m2": 5.64, "asymmetry": 0.34, "isotope": "155Gd", "quadrupole_coupling_size_MHz": 173, "highest_NQR_line_MHz": 88.3}, "Cr": {"Vzz_1e21_V_per_m2": -0.61, "asymmetry": 0.46, "isotope": "53Cr", "quadrupole_coupling_size_MHz": 2.23, "highest_NQR_line_MHz": 1.15}, "Br1": {"Vzz_1e21_V_per_m2": 23.0, "asymmetry": 0.65, "Vzz_axis": "towards a neighbouring Cr", "isotope": "79Br", "quadrupole_coupling_size_MHz": 172, "highest_NQR_line_MHz": 91.8}, "Br2": {"Vzz_1e21_V_per_m2": 22.9, "asymmetry": 0.65, "Vzz_axis": "towards a neighbouring Cr", "isotope": "79Br", "quadrupole_coupling_size_MHz": 171, "highest_NQR_line_MHz": 91.3}, "Br3": {"Vzz_1e21_V_per_m2": 22.7, "asymmetry": 0.66, "Vzz_axis": "towards a neighbouring Cr", "isotope": "79Br", "quadrupole_coupling_size_MHz": 169, "highest_NQR_line_MHz": 90.6}}}, "ground_state": {"method": "r²SCAN+U+rVV10", "program": "dft", "energy_above_hull_meV_per_atom": 38, "magnetic_order": "ferrimagnetic", "kind_of_order_is_decided_in_this_method": false}, "notes_on_the_results": {"notes": ["By Löwdin's projections, Br1's p orbital along the axis of Vzz holds 1.67 electrons, and the two across it 1.84 each on average; Br2's p orbital along the axis of Vzz holds 1.67 electrons, and the two across it 1.84 each on average; Br3's p orbital along the axis of Vzz holds 1.67 electrons, and the two across it 1.85 each on average. These counts move charge from anions to cations, so they compare only between sites with like neighbours, and to about 0.03 electron. In our tests an imbalance of under 0.2 electron followed the gradient poorly.", "The remaining notes are on the crystal's structure and ground state.", "The magnetic order is undecided, since the lowest states are too close to rank with confidence.", "The gap depends on the order: in r²SCAN+U+rVV10 and on the same k-points, another state, with opposed spins and no net moment, has a gap that is 0.17 eV wider."]}, "run_times": {"this_property": ["r²SCAN+U+rVV10 single point with electric field gradients (8 atoms, 192 k-points, spin-polarised): 50 s on 16 vCPUs (Intel Xeon).", "r²SCAN+U+rVV10 single point (8 atoms, 192 k-points, spin-polarised): 51 s on 16 vCPUs (Intel Xeon).", "Together these used 27 vCPU-minutes."]}}